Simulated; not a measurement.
{"formula": "GeSi", "space_group": "C2/m", "property": "band gap under pressure", "method": {"name": "r²SCAN, from cells of slightly less and more volume with the shape and atoms relaxed, at 0 K", "program": "our DFT code", "known_error": "In our tests of r²SCAN on nine mostly stiff crystals without moments, the gap's dE/d ln V was on average 1.0 eV from the measured one and its dE/dP 7 meV per GPa, though a soft crystal's error per GPa can be many times that."}, "notes": ["The remaining notes are on the crystal's structure and ground state.", "The gap in r²SCAN is typically 20 to 30% too narrow, by our tests."], "caution": "Some of these results are doubtful; see the notes after them.", "structure": {"cell": {"a": 17.683, "b": 3.921, "c": 7.574, "beta": 90.63}, "sites": [["Ge", "4i", 0.0582, 0, 0.4116], ["Ge", "4i", 0.2753, 0, 0.7477], ["Ge", "4i", 0.3703, 0, 0.9853], ["Si", "4i", 0.0568, 0, 0.0824], ["Si", "4i", 0.3022, 0, 0.2536], ["Si", "4i", 0.368, 0, 0.521]], "relaxed_in": "r²SCAN", "starting_structure": "a calculated one from the Open Quantum Materials Database"}, "values": {"gap_slope_with_pressure_meV_per_GPa": 12.8, "gap_slope_with_log_volume_eV": -1.02, "least_direct_gap_slope_with_log_volume_eV": -0.16, "hydrostatic_bulk_modulus_GPa": 79.9}, "ground_state": {"method": "r²SCAN", "program": "our DFT code", "energy_above_hull_meV_per_atom": 54, "band_gap_eV": 1.11, "magnetic_order": "none"}, "repeats": [{"of": "a calculation under pressure", "report": ["This is VASP's calculation of the response to pressure, in r²SCAN, after the crystal was relaxed again.", "Under pressure: with 2% less and more volume (steps of 0.02 in ln V), and the shape and atoms relaxed, the pressure changes by +1.64 and −1.55 GPa, which is a bulk modulus of 79.6 GPa.", "The r²SCAN gap changes by +21 meV when squeezed and by −21 meV when stretched, so dE/d ln V is −1.05 eV and dE/dP is 13.2 meV per GPa.", "The least direct gap changes by 0 meV when squeezed and by −13 meV when stretched. Those make no single slope. The squeezed side alone gives a dE/d ln V of 0.00 eV and the stretched side −0.67, and neither counts as a result.", "To allow for noise, this repeat takes a kink 1.5 times as large as a first run would. It may leave a strained cell's shape less fully relaxed, and doesn't refine its search for the band edges."], "run_times": {"this_calculation": ["The learned potential PET-OMat, finite-difference Hessian to precondition DFT's relaxation, 4 runs (12 atoms): 11 to 12 s each on 4 vCPUs (AMD EPYC), summing to 47 s."]}}], "notes_on_the_results": {"notes": ["With 2% less and more volume (steps of 0.02 in ln V), and the shape and atoms relaxed, the pressure changes by +1.67 and −1.53 GPa, which is a bulk modulus of 79.9 GPa. Each 1% of volume changes a by 0.34%, b by 0.34% and c by 0.32%, and the angles too.", "The r²SCAN gap changes by +20 meV when squeezed and by −21 meV when stretched, so dE/d ln V is −1.02 eV and dE/dP is 12.8 meV per GPa.", "The least direct gap changes by 0 meV when squeezed and by −6 meV when stretched, so its dE/d ln V is −0.16 eV and its dE/dP is 2.0 meV per GPa. The two sides differ, so that slope is rough.", "A slope of under 1 eV in the volume is within the method's error, so even its sign is unsure.", "The remaining notes are on the crystal's structure and ground state.", "Another structure of this formula, one from the Materials Project in space group P2_1, lies 46 meV per atom below the crystal."]}, "run_times": {"this_property": ["Our DFT code, r²SCAN relaxation in a fixed cell, 7 runs (12 atoms, 160 k-points): from 10 s (3 steps) to 17 s (4 steps) on 16 vCPUs (AMD EPYC), summing to 95 s.", "Our DFT code, r²SCAN single point with band energies, 3 runs (12 atoms, 36 k-points, bands at 29 k-points): 9 to 10 s each on 4 vCPUs (AMD EPYC), summing to 29 s.", "Together these used 27 vCPU-minutes."]}}